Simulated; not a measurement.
{"formula": "ZnGa2SiAs4", "space_group": "I-42m", "property": "Raman spectrum", "method": {"name": "harmonic modes at Γ, from force constants, Born charges and Raman tensors by perturbation theory in r²SCAN, with Placzek's formula for a powder's areas at 532 nm and 300 K, off resonance", "program": "The DFT code, with our own scripts for the modes, their symmetries and their areas", "known_error": "In our tests on 40 insulators, half of 110 measured Raman lines were met within 1.4%, and nine in ten within 7%; the line of largest area was the one that is measured strongest in 8 of 10 crystals (whose spectra we took from memory), and no efficiency was set against a measured one."}, "notes": ["Strongest means of largest area. Widths aren't calculated, and a narrow line may stand taller.", "Only a few kinds of bond are examined in naming a mode's motion, so it may also stretch others.", "The remaining notes are on the crystal's structure and ground state.", "The gap in r²SCAN is typically 20 to 30% too narrow, by our tests."], "caution": "Some of these results are doubtful; see the notes after them.", "structure": {"cell": {"a": 5.637, "c": 11.126}, "sites": [["Zn", "2a", 0, 0, 0], ["Ga", "4d", 0, 0.5, 0.25], ["Si", "2b", 0, 0, 0.5], ["As", "8i", 0.2435, 0.2435, 0.3781]], "relaxed_in": "r²SCAN", "starting_structure": "a calculated one from the Alexandria database"}, "values": {"lines_allowed_by_symmetry": 14, "strongest_line_cm-1": 258, "strongest_line_percent_of_area": 26, "strongest_line_efficiency_1e-9_per_cm_per_sr": 1100, "total_efficiency_1e-9_per_cm_per_sr": 4300, "lines": [{"frequency_cm-1": 82, "symmetry": "E", "area_percent_of_strongest": 39, "kinetic_energy_and_motion": "As 44%, Zn 29%, Ga 25%"}, {"frequency_cm-1": 101, "symmetry": "B1", "area_percent_of_strongest": 24, "kinetic_energy_and_motion": "Ga 67%, As 33%"}, {"frequency_cm-1": 114, "symmetry": "B2", "area_percent_of_strongest": 3, "kinetic_energy_and_motion": "Zn 52%, As 36%"}, {"frequency_cm-1": 124, "symmetry": "E", "area_percent_of_strongest": 38, "kinetic_energy_and_motion": "As 54%, Ga 37%"}, {"frequency_cm-1": 201, "symmetry": "A1", "area_percent_of_strongest": 50, "kinetic_energy_and_motion": "As 100%"}, {"frequency_cm-1": 203, "symmetry": "E", "area_percent_of_strongest": 17, "kinetic_energy_and_motion": "Zn 45%, Ga 30%, As 22%"}, {"frequency_cm-1": 223, "symmetry": "A1", "area_percent_of_strongest": 7, "kinetic_energy_and_motion": "As 100%"}, {"frequency_cm-1": 236, "symmetry": "B2", "area_percent_of_strongest": "<1", "kinetic_energy_and_motion": "As 55%, Zn 33%"}, {"frequency_cm-1": 241, "symmetry": "E", "area_percent_of_strongest": 3, "kinetic_energy_and_motion": "As 52%, Ga 37%; stretches Ga–As"}, {"frequency_cm-1": 254, "symmetry": "B2", "area_percent_of_strongest": 49, "kinetic_energy_and_motion": "Ga 61%, As 36%; stretches Ga–As"}, {"frequency_cm-1": 258, "symmetry": "E", "area_percent_of_strongest": 100, "kinetic_energy_and_motion": "As 54%, Ga 45%; stretches Ga–As"}, {"frequency_cm-1": 266, "symmetry": "B1", "area_percent_of_strongest": 1, "kinetic_energy_and_motion": "As 67%, Ga 33%; stretches Ga–As"}, {"frequency_cm-1": 384, "symmetry": "E", "area_percent_of_strongest": 29, "kinetic_energy_and_motion": "Si 81%, As 19%; stretches Si–As"}, {"frequency_cm-1": 385, "symmetry": "B2", "area_percent_of_strongest": 30, "kinetic_energy_and_motion": "Si 83%, As 16%; stretches Si–As"}], "optical_modes_by_where_symmetry_allows_them": {"Raman": "2A1 + 2B1", "Raman and infrared": "4B2 + 6E", "neither Raman nor infrared": "A2"}, "mean_electronic_permittivity": 11.27}, "ground_state": {"method": "r²SCAN", "program": "dft", "energy_above_hull_meV_per_atom": 1, "magnetic_order": "none"}, "notes_on_the_results": {"notes": ["With a least direct gap of only 1.28 eV in r²SCAN, the Raman strengths are rough, and in our test a gap of 1.2 eV gave ZnO the wrong strongest line. They grow fast as a gap narrows, so any error in the gap shows in them, and a laser of 2.33 eV that is near the real gap, or above it, gives other strengths, by resonance.", "Polar modes are given at their transverse frequencies, with only the Raman area that is scattered within about 15 cm⁻¹ of those. Their longitudinal and oblique waves scatter at other frequencies, up to 392 cm⁻¹, and are left out of the lines, the total and the shares.", "A separate calculation of its harmonic spectrum, by frozen waves, found no imaginary mode at its own wavevectors."]}, "run_times": {"this_property": ["r²SCAN DFPT Γ-point phonons, permittivity and Born charges with their ground state (8 atoms, 147 k-points, 8×8×8 k-mesh for the density and further k-points of its own for the field's response): 42 s on 16 vCPUs (AMD EPYC).", "r²SCAN DFPT Raman tensors and χ⁽²⁾ with their ground state (8 atoms, 4×4×4 k-mesh, 10×10×10 k-mesh for the density and further k-points of its own for the field's response): 15 min on 16 vCPUs (Intel Xeon).", "Together these used 4.2 vCPU-hours."]}}